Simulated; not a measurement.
{"property": "XPS core-level shifts at a defect", "host": "monoclinic HfO₂", "formula": "HfO2", "space_group": "P2_1/c", "defect": "S on a site of O next to Sc on a site of Hf", "symbol": "S_O–Sc_Hf(+1)", "charge": 1, "series": ["Core-level shifts of S in monoclinic HfO₂", "Core-level shifts of Sc in monoclinic HfO₂", "Core-level shifts of the host's atoms around a guest on a site of O next to Sc on a site of Hf in monoclinic HfO₂"], "method": "Every value is calculated by DFT, and not measured, in the plane-wave PAW program VASP 6.6.1. The cell has 144 sites, on a lattice from r²SCAN in our DFT code, with one mean-value k-point, a cutoff of 410 eV and the PAW files Hf_sv_GW, O, S_GW and Sc_sv. The start is the lowest state of this charge in an earlier search of many sites, shapes and spins, in r²SCAN and HSE06. Its relaxation is in the meta-GGA r²SCAN, as a closed shell. That state's bonds, charges and core levels are used to choose at most three atoms, within 5.5 Å of the defect. On that structure, r²SCAN, the screened hybrid HSE06 and the GGA PBEsol give each one's binding energy as the difference of two total energies (ΔSCF), without and with a whole core hole. Its electron leaves the cell, the valence electrons relax, and the atoms and the other core electrons are held. The hole has no spin, and there is no spin–orbit coupling. Such an energy holds a constant of the PAW file, so only its shift is given, from a reference in the same supercell. Our own code aligns each cell with the perfect one by its far atoms' core levels, and takes out the potential of a charged defect's images, as Kumagai and Oba's point charges (Phys. Rev. B 89, 195205) in the crystal's calculated static permittivity. Bader charges are from critic2, with the smooth valence density summed in the whole density's basins, so they can differ from all-electron ones. The warm-ups start from neutral atoms' density, which in a charged cell draws a harmless warning from VASP's mixer (BRMIX).", "definitions": "A positive shift is to a higher binding energy. It's that between two peaks of one sample, with one Fermi level, in the limit of few defects. A defect that moves the Fermi level also moves all the peaks together, which isn't counted. A charged defect's own potential is counted, with no screening by free carriers or by a nearby defect of the other sign. The initial-state part is from the Kohn–Sham core level in the ground state, and the screening part is the rest, which is negative where the electrons screen the hole better than at the reference. The final state is the one that an SCF with a closed shell reached, and there are no satellites, widths or intensities. Few atoms lie beside a dilute defect, so a shift doesn't show that its peak could be seen. A small v is a vacancy.", "lab_check": "This method missed its lab check, whose mark was a mean miss of 25%. On 36 shifts of a host's atom with one or two known bonds changed, r²SCAN's mean miss was 0.63 eV, or 56% of the measured shifts' mean size (59% in HSE06 and 52% in PBEsol). Of the 34 that were measured at 0.3 eV or more, it gave 33 the right sign and 1 almost no shift, but it gave the smaller shift of Si–H in silicon the wrong sign. All are lines of O, C, Si, Ge or As, so no metal's line was checked, and none was measured at a lone defect in a bulk crystal. They are of the same bond at a surface, at an interface or in a film, where its strain, screening and charge differ. Our shift was too large in 13 of the 14 where our defect was charged (mostly O–H), and too small in 15 of the 22 where it was neutral. On 6 shifts between two forms of a guest, mostly in heavily doped or implanted samples, r²SCAN's mean miss was 2.55 eV (89%), with every sign right. Most of that miss is from two shifts in SiO₂ between forms of opposite charge, which it made about 2.5 times too large.", "known_error": "In our tests in r²SCAN, a cell about twice as large moved 35 shifts at 16 charged defects by a mean 0.02 eV (1.5% of their mean size) and at most 0.08, and 12 shifts at 6 neutral ones by a mean 0.04 eV (6%) and at most 0.15, at a deep defect in silicon. A cutoff of 600 eV with harder PAW files for the light elements moved 20 shifts by a mean 0.01 eV (0.7%). Like atoms' core levels in the perfect cells differ by up to 0.04 eV, and mostly by under 0.01, so a shift of under 0.1 eV means little. Searching 61 defects again, with three times the random moves, found a lower state at 7 of their 183 stable charges (4%).", "notes": ["In our tests on a few gas molecules, the frozen core of this PAW file for S made S 2p shifts about 6% larger than all-electron ΔSCF's in PySCF."], "lines": [{"line": "S 2p", "atom": "S1", "which": "the defect's own S", "neighbours_in_r²SCAN": "1 O at 1.70 Å, 1 Sc at 2.46 Å and 5 Hf at 2.50 to 3.34 Å", "Bader_charge_in_r²SCAN_e": -0.12, "against": "the line of S_O(0) in the same crystal", "shift_eV": {"r²SCAN": 2.75, "HSE06": 2.87, "PBEsol": 2.6}, "agreement_between_methods": "The three methods agree on the sign. They span 0.27 eV, or 10% of their mean size.", "parts_in_r²SCAN_eV": {"initial_state": 2.67, "screening": 0.08}, "alignment_and_images_included_in_r²SCAN_eV": 0.13, "reference_sites_in_r²SCAN": [{"neighbours": "5 Hf at 2.37 to 3.18 Å and 8 O at 2.68 to 3.00 Å", "Bader_charge_e": -1.11}]}, {"line": "Sc 2p", "atom": "Sc2", "which": "the defect's own Sc", "neighbours_in_r²SCAN": "6 O at 2.02 to 2.29 Å and 1 S at 2.46 Å", "Bader_charge_in_r²SCAN_e": 2.04, "against": "the line of Sc_Hf(-1) in the same crystal", "shift_eV": {"r²SCAN": 0.18, "HSE06": 0.2, "PBEsol": 0.15}, "agreement_between_methods": "The three methods agree on the sign. They span 0.05 eV, or 28% of their mean size.", "parts_in_r²SCAN_eV": {"initial_state": 0.46, "screening": -0.28}, "alignment_and_images_included_in_r²SCAN_eV": 0.45, "reference_sites_in_r²SCAN": [{"neighbours": "7 O at 2.06 to 2.32 Å", "Bader_charge_e": 2.11}]}, {"line": "O 1s", "atom": "O3", "which": "the O whose bonds the defect changes most, or one of several such, which is on or near a site of its own, 1.7 Å from the nearest part of the defect", "neighbours_in_r²SCAN": "1 S at 1.70 Å, 2 Hf at 2.14 to 2.22 Å and 1 Sc at 2.27 Å", "Bader_charge_in_r²SCAN_e": -1.19, "against": "the line of O on the same kind of site in the perfect crystal", "shift_eV": {"r²SCAN": 2.2, "HSE06": 2.27, "PBEsol": 2.07}, "shift_from_the_mean_line_of_all_its_sites_eV": {"r²SCAN": 1.96, "HSE06": 2.01, "PBEsol": 1.83}, "agreement_between_methods": "The three methods agree on the sign. They span 0.20 eV, or 9% of their mean size.", "parts_in_r²SCAN_eV": {"initial_state": 2.35, "screening": -0.15}, "alignment_and_images_included_in_r²SCAN_eV": 0.2, "reference_sites_in_r²SCAN": [{"share": 0.5, "neighbours": "4 Hf at 2.14 to 2.25 Å", "Bader_charge_e": -1.35, "shift_from_the_mean_eV": 0.24}, {"is_this_atom's": true, "share": 0.5, "neighbours": "3 Hf at 2.04 to 2.14 Å", "Bader_charge_e": -1.29, "shift_from_the_mean_eV": -0.24}]}], "structure_in_r²SCAN": {"shape": "One S lies between the sites, with 1 O at 1.70 Å, 1 Sc at 2.46 Å and 2 Hf at 2.50 to 2.61 Å. One Sc lies 0.31 Å from a 7-fold site of Hf, with 6 O at 2.02 to 2.29 Å and 1 S at 2.46 Å. A 3-fold site of O is empty, 1.28 Å from the S and 2.32 Å from the Sc. Those two atoms are 2.46 Å apart. The empty site of O is of kind 2 of 2, which has 3 Hf at 2.04 to 2.14 Å in the perfect crystal.", "largest_force_eV_per_Å": 0.03, "triplet_above_the_closed_shell_at_this_structure_and_k_point_eV": 2.74, "nearest_and_most_shifted_atoms": {"columns": "atom, x, y and z (Å from the defect's middle), Bader charge (e), and initial-state shift (eV; Hf 4f, O 1s, S 2p and Sc 2p) from its own site in the perfect crystal, or for one of the defect's own atoms from its reference", "rows": ["S1 0.297 -0.832 0.574 -0.12 +2.67", "Sc2 -0.811 1.305 0.059 +2.04 +0.46", "O3 0.199 0.309 1.833 -1.19 +2.35", "O4 -1.374 2.610 -1.381 -1.34 +0.12", "O5 -1.786 2.643 1.289 -1.34 +0.23", "O6 1.096 2.104 0.329 -1.30 +0.03", "O7 -1.684 0.016 -1.569 -1.36 +0.22", "Hf8 -0.291 -1.165 -2.623 +2.61 +0.37", "O9 -2.302 -0.060 1.128 -1.35 -0.05", "Hf10 2.494 -1.622 -0.323 +2.56 +0.26", "O11 1.482 -2.096 -2.127 -1.31 +0.40", "O12 1.201 -3.218 0.263 -1.28 +0.12", "Hf13 -1.172 -1.205 2.699 +2.62 +0.35", "O14 0.921 0.383 -3.165 -1.30 +0.27", "O15 0.601 -2.250 2.977 -1.29 +0.19", "O16 2.972 -0.074 1.050 -1.34 +0.30", "O17 3.442 -2.608 1.279 -1.34 +0.41", "O18 3.895 -2.722 -1.367 -1.34 +0.40", "O19 -0.888 -2.593 -3.954 -1.33 +0.42", "Hf20 2.662 -3.682 -2.954 +2.66 +0.38"]}, "references": {"S_O(0)": "One S lies 0.70 Å from a 3-fold site of O, with 4 Hf at 2.37 to 3.05 Å and 8 O at 2.68 to 3.00 Å. The site of O that holds S is of kind 2 of 2, which has 3 Hf at 2.04 to 2.14 Å in the perfect crystal.", "Sc_Hf(-1)": "One Sc lies on a 7-fold site of Hf, with 7 O at 2.06 to 2.32 Å."}, "primitive_cell_Å": ["5.1136 0.0000 -0.0068", "0.0000 5.1816 0.0000", "-0.8647 0.0000 5.2237"], "supercell_matrix": [[-1, 2, -1], [1, 2, 1], [2, -1, -1]], "nearest_image_Å": 12.4}, "run_times": ["r²SCAN relaxation in VASP, with core levels and a triplet's single point, 3 runs (144 atoms): 564 to 692 s each on 16 vCPUs (AMD EPYC, Intel Xeon).", "r²SCAN relaxation of the perfect cell in VASP, with core levels and Bader charges (144 atoms): 341 s on 16 vCPUs (AMD EPYC).", "r²SCAN single point in VASP, and its Bader charges in critic2, 4 runs (144 atoms): 203 to 348 s each on 16 vCPUs (AMD EPYC, Intel Xeon).", "r²SCAN single points without a core hole and with each, in VASP, from a semilocal warm-up, 4 runs (144 atoms): 305 to 1,701 s each on 16 vCPUs (AMD EPYC, Intel Xeon).", "HSE06 single point without a core hole, in VASP, from a semilocal warm-up, 4 runs (144 atoms): 1,096 to 1,769 s each on 16 vCPUs (AMD EPYC, Intel Xeon).", "HSE06 single point with a core hole, in VASP, from a semilocal warm-up, 7 runs (144 atoms): 1,254 to 2,642 s each on 16 vCPUs (AMD EPYC, Intel Xeon).", "PBEsol single points without a core hole and with each, in VASP, from a semilocal warm-up, 4 runs (144 atoms): 185 to 700 s each on 16 vCPUs (AMD EPYC, Intel Xeon).", "PBEsol single point without a core hole, in VASP, from a semilocal warm-up (144 atoms): 222 s on 16 vCPUs (AMD EPYC)."]}